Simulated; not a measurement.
{"formula": "WTe2", "space_group": "P6_3/mmc", "property": "Seebeck coefficient against doping and temperature", "of": {"carriers": "holes"}, "method": {"name": "Boltzmann equation at a constant relaxation time, on HSE06's bands with spin–orbit coupling, as our own script fitted them to its levels and r²SCAN's", "program": "The DFT code and BoltzTraP2 26.3.1", "known_error": "In our tests on 16 doped crystals with gaps under 1 eV in r²SCAN, it missed 66 measured coefficients by 20 μV/K in the median, and nine in ten by under 70. Our checks add no k-points between the lines that a note describes, so a value can occasionally be off by several times what they show, above all where many bands cross near an edge, as in a supercell."}, "notes": ["Each mass is that of one parabolic band with as many holes and the same conductivity or Seebeck coefficient. Those are of the holes alone, and count the undoped crystal's own among them.", "While one sign of carrier conducts, the coefficient depends on how the relaxation time changes with energy, and not on its length. The second set of values has scattering in proportion to the density of states, which in doped crystals missed measurements by more, nearly always falling short, and sometimes had the wrong sign.", "The highest power factor is sought among the dopings of 10¹⁷ to 10²¹ per cm³ that give the coefficient the carriers' own sign, and leave the Fermi level within 0.5 eV of the gap.", "Doping only moves the Fermi level in the static crystal's bands, which is crude at 10²¹ per cm³. Phonon drag and polarons are left out, and whether the crystal can be so doped or so heated isn't calculated.", "The remaining notes are on the crystal's structure and ground state.", "A real form can lie above another if it is made at high pressure or temperature. DFT can also misrank two forms, as r²SCAN puts rutile above anatase, and hcp Co above bcc.", "Without spin–orbit coupling, a narrow gap in r²SCAN+rVV10 of a compound of Sb, Te, Hg or Tl can be too wide as well as too narrow.", "With spin–orbit coupling a gap in r²SCAN+rVV10 is usually too narrow, so it needn't be nearer the real one than the gap without."], "caution": "Some of these results are doubtful; see the notes after them.", "values": {"net_doping_per_cm3": [1e+18, 1e+19, 1e+20, 1e+21], "seebeck_coefficient_microvolt_per_K": {"300 K": [470, 275, 101, 28], "600 K": [556, 359, 172, 57], "900 K": [417, 413, 226, 86]}, "seebeck_coefficient_with_scattering_by_density_of_states_microvolt_per_K": {"300 K": [419, 227, 70, 3], "600 K": [504, 307, 120, 6], "900 K": [484, 354, 162, 17]}, "seebeck_coefficient_by_axis_microvolt_per_K": {"a": {"300 K": [472, 277, 102, 26], "600 K": [556, 358, 170, 52], "900 K": [441, 411, 222, 81]}, "c": {"300 K": [417, 220, 64, null], "600 K": [560, 368, 224, null], "900 K": [null, 474, 310, null]}}, "conductivity_over_relaxation_time_1e18_per_ohm_m_s": {"300 K": [0.065, 0.64, 5.7, 30], "600 K": [0.054, 0.53, 4.9, 29], "900 K": [0.058, 0.44, 4.1, 27]}, "conductivity_over_relaxation_time_by_axis_1e18_per_ohm_m_s": {"a": {"300 K": [0.094, 0.93, 8.3, 41], "600 K": [0.078, 0.77, 7.1, 39], "900 K": [0.081, 0.64, 5.9, 37]}, "c": {"300 K": [0.0085, 0.078, 0.39, null], "600 K": [0.0053, 0.051, 0.44, null], "900 K": [0.01, 0.053, 0.52, null]}}, "undoped_seebeck_coefficient_microvolt_per_K": {"600 K": -82, "900 K": -104}, "undoped_seebeck_coefficient_with_scattering_by_density_of_states_microvolt_per_K": {"600 K": 425, "900 K": 276}, "undoped_seebeck_coefficient_by_axis_microvolt_per_K": {"a": {"600 K": 25, "900 K": -43}, "c": {"600 K": -805, "900 K": -544}}, "undoped_conductivity_over_relaxation_time_1e18_per_ohm_m_s": {"600 K": 0.00092, "900 K": 0.038}, "undoped_conductivity_over_relaxation_time_by_axis_1e18_per_ohm_m_s": {"a": {"600 K": 0.0012, "900 K": 0.05}, "c": {"600 K": 0.00036, "900 K": 0.014}}, "undoped_carriers_of_each_sign_per_cm3": {"600 K": 8300000000000000.0, "900 K": 4e+17}, "fermi_level_below_the_valence_band_top_eV": {"300 K": [-0.08, -0.01, 0.08, 0.32], "600 K": [-0.21, -0.09, 0.05, 0.31], "900 K": [-0.37, -0.2, 0.0, 0.28]}, "conductivity_mass_in_electron_masses": {"300 K": [0.43, 0.44, 0.5, 0.94], "600 K": [0.52, 0.53, 0.58, 0.98], "900 K": [0.64, 0.64, 0.69, 1.1]}, "seebeck_mass_in_electron_masses": {"300 K": [0.83, 0.83, 0.78, 0.95], "600 K": [0.81, 0.81, 0.81, 0.96], "900 K": [0.85, 0.85, 0.86, 1.0]}, "highest_power_factor_over_relaxation_time_1e10_W_per_m_K2_s": {"300 K": 6.7, "600 K": 14, "900 K": 24}, "doping_at_that_power_factor_per_cm3": {"300 K": 4e+19, "600 K": 1e+20, "900 K": 3e+20}, "seebeck_coefficient_at_that_power_factor_microvolt_per_K": {"300 K": 160, "600 K": 158, "900 K": 152}, "gap_of_these_bands_eV": 0.98}, "structure": {"cell": {"a": 3.539, "c": 14.212}, "sites": [["W", "2c", "1/3", "2/3", 0.25], ["Te", "4f", "1/3", "2/3", 0.6234]], "relaxed_in": "r²SCAN+rVV10", "starting_structure": "a calculated one from the Materials Project"}, "ground_state": {"method": "r²SCAN+rVV10", "program": "dft", "energy_above_hull_meV_per_atom": 30, "magnetic_order": "none"}, "notes_on_the_results": {"notes": ["The bands are r²SCAN's, corrected by a fit to HSE06's own levels at 40 k-points. Near the edges the fit misses a point that is left out of it by about 5 meV, on average.", "The bands have a gap of 0.98 eV. HSE06 was made self-consistent on a thin k-mesh, which can widen a narrow gap by about 0.05 eV.", "The sums count the calculated bands' states within 1.2 eV of the band edges, with BoltzTraP2's limit on the Fermi function's argument (fd._FD_XMAX) set to 60. For the second set, our script finds the mean squared velocity at each energy in bins of 0.005 meV, on up to eight randomly shifted k-meshes.", "BoltzTraP2 interpolated the bands from 324 k-points that symmetry leaves distinct, and misses further points near the edges by about 1 meV. The crystal's lattice planes lie up to 14.2 Å apart, so each k-point near a band edge was put on a line of 12 across the zone, at right angles to those planes. As a check, the sums were repeated with lines of half as many, and with a Fourier series that is smoother from one line to the next, each time with other random shifts. That changes the given tables of Seebeck coefficients and conductivities by 4% or less, with a coefficient's size taken as at least 86 μV/K and at most 500. Any that it changes by over 5%, or doesn't give, is null, as is an axis's coefficient wherever its conductivity is. So is any mass or power factor that rests on one, or itself changes by over 10%, or whose best doping isn't settled.", "The undoped crystal's own electrons and holes change the coefficient by 10 μV/K or more up to 10¹⁸ per cm³ at 900 K, and the second set's often at heavier doping and lower temperature too. Those values hang on the gap, and on giving electrons and holes the same relaxation time.", "The undoped values hang on the gap, and the coefficient above all on the assumption that electrons and holes have the same relaxation time. At 600 and 900 K the two sets disagree even in its sign, so the bands alone don't settle it. At 600 K they hold only for a perfect crystal, since a real one's defects can outnumber so few carriers. At 300 K so few carriers cross the gap that they aren't given.", "The values without an axis are for grains of all orientations side by side. It can conduct under 5% as well along c as it does at best, so the coefficient there is of little use, and a few carriers of the other sign can set it.", "The remaining notes are on the crystal's structure and ground state.", "The crystal lies 30 meV per atom above another structure of this formula, one from the Materials Project in space group Pmn2_1."]}, "run_times": {"this_property": ["r²SCAN single point, 2 runs (6 atoms): 4 s (98 k-points) and 4 s (363 k-points) on 4 vCPUs (AMD EPYC 9R45).", "r²SCAN single point with band energies, 3 runs (6 atoms, 98 k-points): from 4 s (bands at 24 k-points) to 6 s (bands at 14 k-points) on 4 vCPUs, summing to 16 s.", "r²SCAN+SOC single point with band energies, 5 runs (6 atoms, 98 k-points): from 8 s (bands at 32 k-points) to 21 s (bands at 93 k-points) on 16 vCPUs, summing to 79 s.", "r²SCAN+SOC single point with band energies, 2 runs (6 atoms, 98 k-points): 15 s (bands at 17 k-points) and 15 s (bands at 10 k-points) on 4 vCPUs (AMD EPYC).", "Gaussian-process model of a hybrid's correction to the bands, 3 runs: 1 s each on 4 vCPUs (AMD EPYC), summing to 3 s.", "HSE06+SOC single point with band energies, 2 runs (6 atoms, 50 k-points, light settings): 63 s (bands at 12 k-points) and 76 s (bands at 18 k-points) on 16 vCPUs (AMD EPYC).", "BoltzTraP2, band interpolation and Boltzmann transport, 3 runs (6 atoms, 8 bands): from 17 s (234 irreducible k-points) to 23 s (324 irreducible k-points) on 4 vCPUs (AMD EPYC), summing to 58 s.", "Together these used 66 vCPU-minutes."]}}